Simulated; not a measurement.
{"formula": "MgNi2F6", "space_group": "P-31m", "property": "band gap", "method": {"name": "HSE06, without phonons or spin–orbit coupling", "program": "dft", "known_error": "In our tests on 44 magnetic insulators of 3d metals, HSE06 missed the measured gap, mostly an edge of absorption, by 0.7 eV on average, and was usually too wide."}, "notes": ["Whether the gap is direct is judged in the zone of the magnetic cell, which is twice as large as the crystal's primitive cell and folds its bands.", "Excitations within a partly filled d shell can absorb light far below this gap.", "The remaining notes are on the crystal's structure and ground state.", "r²SCAN+U can choose the wrong magnetic order, or give one to a crystal that really has none."], "caution": "The crystal's structure or ground state is in some doubt; see the notes after the results.", "values": {"band_gap_eV": 6.4, "gap_type": "direct", "least_direct_gap_eV": 6.4, "sizes_of_the_largest_moments_within_atomic_spheres_μB": {"Ni": 1.76}}, "structure": {"cell": {"a": 5.041, "c": 4.436}, "sites": [["Mg", "1a", 0, 0, 0], ["Ni", "2d", "1/3", "2/3", 0.5], ["F", "6k", 0.3305, 0, 0.2554]], "relaxed_in": "r²SCAN+U (U = 2.4 eV on Ni)", "starting_structure": "a calculated one from the Alexandria database"}, "ground_state": {"method": "r²SCAN+U", "program": "dft", "energy_above_hull_meV_per_atom": 28, "band_gap_eV": 5.29, "magnetic_order": "antiferromagnetic", "kind_of_order_is_decided_in_this_method": false}, "notes_on_the_results": {"notes": ["The remaining notes are on the crystal's structure and ground state.", "The magnetic order is undecided, since the lowest states are too close to rank with confidence.", "The gap depends on the order: in r²SCAN+U and on the same k-points, another state, with a net moment of 4.0 μB per formula unit, has a gap that is 0.15 eV narrower."]}, "run_times": {"this_property": ["HSE06 single point with band energies (18 atoms, 48 k-points, bands at 4 k-points, spin-polarised): 31 s on 16 vCPUs (AMD EPYC)."]}}